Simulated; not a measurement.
{"formula": "ScHfMo4", "space_group": "F-43m", "property": "electric field gradients and quadrupole couplings", "method": {"name": "r²SCAN", "program": "dft", "known_error": "In our tests on 74 crystals, 83 quadrupole couplings of various elements lay typically 10% from the measured ones, and within 25% four times in five, though small ones can be far off."}, "notes": ["Vzz at other sites: Sc 0 by symmetry, Hf 0 by symmetry.", "Spin–orbit coupling is left out, which can move the gradients at and beside Hf. In our tests it moved some heavy elements' by next to nothing, and Bi's in Bi₂Se₃ by over half."], "caution": "Some of these results are doubtful; see the notes after them.", "values": {"sites": null}, "structure": {"cell": {"a": 7.556}, "sites": [["Sc", "4a", 0, 0, 0], ["Hf", "4c", 0.25, 0.25, 0.25], ["Mo", "16e", 0.6252, 0.6252, 0.6252]], "relaxed_in": "r²SCAN", "starting_structure": "a calculated one from the Alexandria database"}, "ground_state": {"method": "r²SCAN", "program": "dft", "energy_above_hull_meV_per_atom": 11, "magnetic_order": "none"}, "notes_on_the_results": {"notes": ["The gradients are for atoms at rest. Vzz is the tensor's principal value of largest size, in 10²¹ V/m², and η its asymmetry. C_Q is the size of eQVzz/h, for ⁹⁵Mo, which has spin 5/2 and Q = −22 mb (Stone, IAEA, INDC(NDS)-0833, 2021). None is given as a value, since a gradient at Mo didn't settle.", "The gradient at Mo didn't settle, since its Vzz of about −0.17 changes by 0.15 on a coarser mesh of k-points.", "At another element's site that isn't called unsure, a coarser mesh of k-points may change the gradient by up to a quarter, or by 0.04 × 10²¹ V/m² where it is small."]}, "run_times": {"this_property": ["r²SCAN single point with electric field gradients, 2 runs (6 atoms): 21 s (12×12×12 k-mesh) and 30 s (15×15×15 k-mesh) on 4 vCPUs (AMD EPYC)."]}}